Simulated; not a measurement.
{"formula": "Ti8GeSi7", "space_group": "P-1", "property": "dilute substitutional solute", "of": {"solute": "Ir"}, "method": {"name": "r²SCAN supercell, relaxed in a fixed cell and corrected for its strain", "program": "dft", "known_error": "In pure non-magnetic metals, plain r²SCAN missed 22 measured heats of solution by 0.13 eV on average and up to 0.5, 32 changes of volume by 0.6 Å³ and up to 3.8, with transition metals' the worst, and 18 bindings with a vacancy by 0.07 eV and up to 0.2, and all three heats at saturation were 0.3 to 0.7 eV too high; no compound was checked."}, "notes": ["One atom of Ir took the place of one of Ge or Si or Ti in a supercell of 64 atoms that repeats every 9.8 Å, and the atoms were relaxed in the fixed cell. Each of 16 unlike sites was calculated.", "An element's sites are numbered in the order in which the structure lists them."], "values": {"replaces": "Ge", "heat_of_solution_from_its_element_eV": 0.25, "chemical_potential_of_the_replaced_atom_for_that_heat_from_its_element_eV": 0.0, "heat_of_solution_at_saturation_eV": 1.88, "change_of_volume_Å3_per_solute_atom": 4.0}, "structure": {"cell": {"a": 8.227, "b": 8.233, "c": 8.837, "alpha": 110.16, "beta": 110.12, "gamma": 105.11}, "sites": [["Ti", "2i", 0.0361, 0.2114, 0.3754], ["Ti", "2i", 0.0871, 0.405, 0.1279], ["Ti", "2i", 0.1625, 0.8411, 0.3771], ["Ti", "2i", 0.2143, 0.0393, 0.1246], ["Ti", "2i", 0.2862, 0.4585, 0.872], ["Ti", "2i", 0.3359, 0.6592, 0.6243], ["Ti", "2i", 0.4129, 0.0894, 0.8751], ["Ti", "2i", 0.4608, 0.2888, 0.6227], ["Ge", "2i", 0.2594, 0.7118, 0.1248], ["Si", "2i", 0.0121, 0.4679, 0.625], ["Si", "2i", 0.0934, 0.1368, 0.8748], ["Si", "2i", 0.1565, 0.112, 0.625], ["Si", "2i", 0.2382, 0.7831, 0.8725], ["Si", "2i", 0.344, 0.3869, 0.3751], ["Si", "2i", 0.4068, 0.3622, 0.1249], ["Si", "2i", 0.49, 0.0353, 0.3773]], "relaxed_in": "r²SCAN", "starting_structure": "an ordered model of a disordered alloy, made by putting other elements into a structure from the Materials Project or the Crystallography Open Database and relaxing it with the learned potential PET-OMat"}, "ground_state": {"method": "r²SCAN", "program": "dft", "energy_above_hull_meV_per_atom": 8, "magnetic_order": "none"}, "notes_on_the_results": {"notes": ["Its heat of solution on Ge is 0.25 eV, counted from fcc Ir (space group Fm-3m). That is for the growth of the host that favours the solute most, with a chemical potential, counted from the element at 0 K, of 0.00 eV for Ge, in equilibrium with elemental Ge. The heat would be 0.35 eV on Si1, 0.36 eV on Si6, 0.36 eV on Si2, 0.36 eV on Si7, 0.37 eV on Si3, 0.38 eV on Si5, 0.38 eV on Si4, 0.47 eV on Ti7, 0.47 eV on Ti4, 0.48 eV on Ti3, 0.48 eV on Ti8, 0.48 eV on Ti6, 0.50 eV on Ti5, 0.51 eV on Ti1 and 0.55 eV on Ti2, in the growth that favours each. At saturation the heat on Ge is 1.88 eV, with chemical potentials, counted from the elements at 0 K, of −1.63 eV for Ir and 0.00 eV for Ge, in equilibrium with elemental Ge, solid TiSi from the Materials Project and solid Ti₂IrSi₂ from Alexandria. That heat depends on how stable solid Ti₂IrSi₂ really is, for which only a predicted structure was used. The higher the heat at saturation, the less dissolves.", "With the Ir on Ge, relaxing moves the nearest atoms: 2 Si by 0.01 Å inwards; 7 Ti by between 0.09 Å inwards and 0.03 Å outwards. The Ir ends 0.12 Å off the site, and as nearest neighbours has 2 Si at 2.41 Å and 7 Ti at 2.53 to 2.80 Å. By the cell's stress and the host's bulk modulus, each atom of Ir would swell the crystal by 4.0 Å³, or 27% of a mean atom's volume. The Ir has next to no moment.", "On Si1 the Ir would change the volume by +6.3 Å³, and has 2 Si at 2.41 Å and 7 Ti at 2.52 to 2.80 Å. On Si6 it would change the volume by +6.4 Å³, and has 2 Si at 2.41 Å and 7 Ti at 2.52 to 2.80 Å. On Si2 it would change the volume by +6.4 Å³, and has 2 Si at 2.41 Å and 7 Ti at 2.54 to 2.80 Å. On Si7 it would change the volume by +6.1 Å³, and has 1 Si at 2.41 Å, 1 Ge at 2.48 Å and 7 Ti at 2.51 to 2.83 Å. On Ti7 it would change the volume by −2.2 Å³, and has 6 Si at 2.46 to 2.65 Å and 1 Ge at 2.89 Å.", "No site between the atoms was calculated. Each cell was relaxed again after the Ir had been pushed 0.3 Å off its place, so that no symmetry could hold it. That gained no more than 0.02 eV. A lower form may still have been missed. Zero-point motion and the entropy of vibrations are left out."]}, "run_times": {"this_property": ["Choice of a supercell: 3 s on 16 vCPUs (AMD EPYC).", "r²SCAN single point (32 atoms, 288 k-points): 4 s on one H100 GPU.", "r²SCAN single point, 34 runs: from 56 s (32 atoms, 288 k-points) to 5.9 min (64 atoms, 144 k-points) on 16 vCPUs (AMD EPYC), summing to 89 min.", "r²SCAN relaxation in a fixed cell, 48 runs (64 atoms, 16 k-points): from 36 s (4 steps) to 1.8 min (6 steps) on 16 vCPUs (AMD EPYC), summing to 51 min.", "Together these used 37 vCPU-hours and 4 s of an H100.", "Its runs, timed or not, include those on the perfect crystal, but not any shared ones behind its elements' energies and its competing phases."]}}